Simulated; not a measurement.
{"step": "CH2C(C)CH2* + O* → CH2C(C)CH* + OH*", "face": "Ru(10-11)", "about": "Part of a network of reactions for the thermal atomic layer deposition of Ru on itself. The slab was cut from the crystal at rev-vdW-DF2's lattice (a = 2.711, c = 4.276 Å), and is 6.5 Å thick, with its lowest 50% of atoms held. In rev-vdW-DF2 its surface energy is 10% above that of the lowest face that was tried, (0001). In rev-vdW-DF2's tests of this slab with Cl, CO and an adatom, a finer k-mesh than the energies' moved an energy of adsorption by up to 0.02 eV (1.0%), a wider cell (where the site was the same) by 0.008 eV (0.4%), and more held layers by 0.09 eV (4.8%), where the percentages are of those energies' mean size.", "method": "Plane-wave PAW DFT in our DFT code. rev-vdW-DF2 made the structures and vibrations, from starts that learned potentials proposed, and r²SCAN+rVV10, optB88-vdW and RPBE are single points on those structures. optB88-vdW is close kin to rev-vdW-DF2, so their agreement shows little, and RPBE has no dispersion, so it binds large fragments too weakly. A star marks what is adsorbed. Each fragment is alone in its cell on a clean face, where a film that grows is crowded and rough. Energies are electronic, with no zero-point energy unless they say so. The slab is Ru56, with its lowest 28 atoms held, in a cell of 0.93 nm² by 22.5 Å, with a dipole correction. Its k-mesh is 2×2 shifted for structures and 3×3 for energies, which are extrapolated from a Gaussian smearing of 0.2 eV. Each energy had a search for lower electronic states. rev-vdW-DF2's also tested for a magnet, and the other methods have spin only where it found one. Wavenumbers are with the slab held still, so by the reduced mass the stretch of a bond to one of its atoms is too low, by up to about half where that atom is much the lighter. Reactants and products are each at their lowest found, and apart, from runs that aren't among those timed here. Atoms count as bonded within 1.22 times the sum of their covalent radii plus 0.1 Å, and hollows of different stacking aren't told apart.", "search": "The learned potential PET-MAD began 18 scans and 40 guesses with the bonds half made, and refined the lowest, which it also tried at 24 other places. Another learned potential climbed from 32 copies of the lowest tops. DFT tried 4 of the lowest paths, and a lower one may exist. Moves between sites and conformers are taken to be faster than the step. One calculator jumped between all these structures, which is the likely cause of any warning on its trajectory's energy.", "known_errors": ["Against 15 barriers of small molecules on Ru, Rh, Ir and NiAl, derived from measurements (three are those of functionals that match molecular beams, one of them RPBE), the mean absolute error was 0.41 eV (46% of the mean size) in rev-vdW-DF2, 0.50 (55%) in r²SCAN+rVV10, 0.35 (39%) in optB88-vdW and 0.16 (18%) in RPBE. On average rev-vdW-DF2 put the 7 from the gas 0.56 eV (77%) too low, the 5 splittings on the surface 0.29 eV (31%) too low and the 3 recombinations 0.28 eV (22%) too high. In rev-vdW-DF2, 29 differences between them of over 0.2 eV (0.87 on average) were 58% off, and 86% had the right sign. So rev-vdW-DF2 missed our pass mark (0.2 eV and 25%, with differences under 50% off and 85% right in sign). RPBE met it. Trends between faces are barely tested. No measured case had a halogen, a precursor or a large ligand, or was on Mo or a silicide.", "A random 162 steps were searched again on PET-MAD alone, about three times as hard and from another seed. In rev-vdW-DF2 its top was over 0.1 eV lower (about 14% of a typical barrier) in 24, and that much higher in 11. Only 10 of the lower ones were converged saddles that lead to the products, and those were at most 0.5 eV lower.", "As a test of the program alone, VASP made r²SCAN+rVV10 single points on the same structures for 1099 steps of smaller fragments without spin. Its barriers differed from our DFT code's by a mean 0.004 eV (0.6% of their mean size), and by at most 0.03."], "outcome": "The top is a saddle that was converged on DFT's forces, with a negative curvature along its mode. DFT relaxations from its two sides gave the structures before and after it. Those could stop at 0.05 eV/Å, so either may be a shelf and no true minimum.", "top_above_the_reactants_eV": {"rev-vdW-DF2": 1.59, "r²SCAN+rVV10": 1.66, "optB88-vdW": 1.69, "RPBE": 1.75, "range": "0.16 eV, 10% of their mean size (0.10 eV without RPBE)"}, "reaction_energy_eV": {"rev-vdW-DF2": 0.44, "r²SCAN+rVV10": 0.39, "optB88-vdW": 0.53, "RPBE": 0.61, "range": "0.22 eV, 45% of their mean size (0.14 eV without RPBE)", "signs": "agree"}, "rates": {"about": "By transition-state theory, at kT/h over the highest in free energy of the top and the two sides, with no tunnelling, diffusion or count of equivalent paths. Where two fragments meet, a constant is per site, and is to be multiplied by both coverages. The adsorbate's atoms vibrate harmonically on a rigid slab, with imaginary modes and those under 50 cm⁻¹ raised to that, which understates the entropy of what is loosely bound.", "°C": [200, 300, 400], "forward": {"rev-vdW-DF2_zero_point_change_to_the_top_eV": -0.19, "rev-vdW-DF2_prefactor_over_the_top_at_300_°C_per_s": "1.0e+13", "log10_rate_constant_per_s": {"rev-vdW-DF2": [-2.0, 0.7, 2.6], "r²SCAN+rVV10": [-2.7, 0.1, 2.1], "optB88-vdW": [-3.1, -0.2, 1.8], "RPBE": [-3.7, -0.7, 1.4], "range": [1.7, 1.4, 1.2], "range_without_RPBE": [1.1, 0.9, 0.8]}}, "backward": {"rev-vdW-DF2_zero_point_change_to_the_top_eV": -0.14, "rev-vdW-DF2_prefactor_over_the_top_at_300_°C_per_s": "9.8e+12", "log10_rate_constant_per_s": {"rev-vdW-DF2": [2.3, 4.2, 5.5], "r²SCAN+rVV10": [0.9, 3.1, 4.6], "optB88-vdW": [2.1, 4.0, 5.4], "RPBE": [2.4, 4.2, 5.6], "range": [1.5, 1.1, 1.0], "range_without_RPBE": [1.4, 1.1, 0.9]}}}, "in_rev-vdW-DF2": {"apart": {"CH2C(C)CH2*": "C to 4 Ru; C to 2 Ru; C to 1 Ru (×2)", "O*": "O to 3 Ru", "CH2C(C)CH*": "C to 4 Ru; C to 1 Ru (×2); C to 2 Ru", "OH*": "O to 3 Ru"}, "along_the_path": {"before": {"eV_against_the_top_on_the_structures_mesh": -1.56, "parting_C6–H8_Å": 1.1, "forming_H8–O9_Å": 2.71, "bonded": "C to 4 Ru; C to 1 Ru (×2); C to 2 Ru; O to 3 Ru"}, "top": {"eV_against_the_top_on_the_structures_mesh": 0.0, "parting_C6–H8_Å": 1.46, "forming_H8–O9_Å": 1.27, "bonded": "C to 4 Ru; C to 1 Ru (×2); C to 2 Ru; O to 2 Ru"}, "after": {"eV_against_the_top_on_the_structures_mesh": -1.01, "parting_C6–H8_Å": 3.57, "forming_H8–O9_Å": 0.97, "bonded": "C to 4 Ru; C to 1 Ru (×2); C to 2 Ru; O to 3 Ru"}}, "at_the_top": {"bonds_to_the_slab_Å": {"C1–Ru(s)": [2.05, 2.07, 2.24, 2.3], "C2–Ru(s)": [2.24], "C3–Ru(s)": [2.25], "C6–Ru(s)": [2.13, 2.32], "O9–Ru(s)": [2.02, 2.06]}, "own_bonds_Å": {"C1–C2": 1.46, "C2–C3": 1.44, "C3–H4": 1.09, "C3–H5": 1.09, "C2–C6": 1.47, "C6–H7": 1.11}, "bader_charge_e": -1.56, "bader_charges_e": {"C1": -0.57, "C2": -0.03, "C3": -0.14, "H4": 0.04, "H5": 0.05, "C6": -0.47, "H7": 0.08, "H8": 0.41, "O9": -0.92}, "work_function_eV": {"clean": 5.2, "with_it": 4.87}, "d_band_centre_of_the_bonded_atoms_when_clean_eV": -1.38, "largest_move_of_a_slab_atom_Å": 0.14, "wavenumbers_cm-1": "1684i 115 185 233 286 298 321 353 399 446 506 532 562 624 710 877 892 972 973 1161 1218 1270 1273 1408 2941 3010 3101", "structure_Å": "C1 0.00 0.00 0.88; C2 1.18 0.21 1.72; C3 1.48 1.57 2.08; H4 2.45 1.76 2.56; H5 0.67 2.23 2.39; C6 2.17 -0.87 1.62; H7 3.01 -0.92 2.34; H8 2.02 -2.32 1.69; O9 2.45 -3.50 1.45; Ru(s) 1.40 1.40 -0.16; Ru(s) 1.42 -1.35 -0.31; Ru(s) -1.30 1.37 0.04; Ru(s) -1.25 -1.39 0.05; Ru(s) 3.64 -0.03 0.05; Ru(s) 1.39 -4.05 -0.24; Ru(s) 3.66 -2.80 -0.01"}}, "run_times": ["a search for a fragment's poses with the learned potential PET-MAD (64 atoms): 290 s on 16 vCPUs (Intel Xeon).", "a search for a step's saddles with the learned potential PET-MAD (65 atoms): 1,323 s on 16 vCPUs (Intel Xeon).", "rev-vdW-DF2 search for a saddle and its ends in our DFT code, with the learned potential PET-MAD choosing the steps, 2 runs (65 atoms): 625 to 1,686 s each on 16 vCPUs (AMD EPYC, Intel Xeon).", "rev-vdW-DF2 relaxation of a slab in our DFT code (56 atoms): 27 s on 16 vCPUs (AMD EPYC).", "rev-vdW-DF2 single point on a slab in our DFT code, with a search for lower electronic states, 3 runs (56 to 65 atoms): 19 to 218 s each on 16 vCPUs (AMD EPYC).", "r²SCAN+rVV10 single point on a slab in our DFT code, with a search for lower electronic states, 2 runs (56 to 65 atoms): 134 to 323 s each on 16 vCPUs (AMD EPYC, Intel Xeon).", "optB88-vdW single point on a slab in our DFT code, with a search for lower electronic states, 2 runs (56 to 65 atoms): 45 to 89 s each on 16 vCPUs (AMD EPYC, Intel Xeon).", "RPBE single point on a slab in our DFT code, with a search for lower electronic states, 2 runs (56 to 65 atoms): 27 to 65 s each on 16 vCPUs (AMD EPYC, Intel Xeon).", "searches for saddles and their ends with a learned potential, and not DFT (65 atoms): 16 s on one shared H100.", "rev-vdW-DF2 force constants of an adsorbate by finite differences in our DFT code, 2 runs (65 atoms): 203 to 474 s each on 16 vCPUs (AMD EPYC, Intel Xeon)."]}